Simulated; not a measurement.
{"material": "amorphous Si₀.₇Y₀.₃O₁.₈₅ on 4H-SiC", "family": "amorphous insulators on GaN and silicon carbide", "design": {"channel": "4H-SiC", "host": "Si", "guest": "Y", "share": 0.3, "nitrogen": 0}, "what": "one periodic stack of amorphous Si₀.₇Y₀.₃O₁.₈₅ and 4H-SiC(0001), with two interfaces", "formula": "Y10C120H24O75Si144", "method": "Quenched from the melt with the learned potential PET-MAD, and partly relaxed in r²SCAN with the channel's inner planes held. The barriers use this stack's line-up, HSE06 edges for the channel, and dielectric-dependent PBE0 edges for the vibrating glass. The channel is two mirrored halves, whose backs are capped with hydrogen and face each other across a gap.", "check_against_measurements": {"summary": "Barriers for holes were compared with 18 photoemission values from three groups, mostly of simple oxides on GaN. A change of insulator within one group's values was 0.63 eV off, against 1.03 eV for predicting no change, but among the metal oxides alone it was hardly better than predicting no change. Barriers for electrons failed the same check (1.6 eV off, no better than no change), and oxynitrides, the interface's own dipole and the other properties are unchecked.", "properties": {"barrier for holes": {"bar": "missed, with an error in a change of 0.63 eV, where 0.5 was allowed and predicting no change gives 1.03", "least_change_taken_as_resolved": "0.65 eV"}}, "failed": {"barrier for electrons": "an error in a change of 1.63 eV, against a bar of 0.50 and 1.60 for predicting no change"}}, "known_limit": "Against 12 measured cases on GaN and SiC, ten of this method's conduction edges were within about 0.8 eV, as often high as low. MgO's was about 3 eV too low, and that of an oxide of Al and Ti 1.5 eV too high. So a change in the barrier for electrons between insulators was no better than predicting none.", "caveats": ["By our own rule, a cell is partly crystallised if its cations' strongest Bragg peak is over half a perfect crystal's. Glassy ones have 0.15 to 0.4 of it, and some lie between.", "The hybrid's gaps of these glasses can miss those of real films by about 2 eV either way. Silica's is 9.9 eV against a measured 8.9 (Afanas'ev and Stesmans, 2000), and MgO's barriers on GaN are 2.3 eV for holes and 0.1 for electrons, against a measured 1.2 and 2.8 (Supardan and colleagues, 2019)."], "against_photoemission": "This very pair wasn't compared. In the check's SiO₂ on 4H-SiC, the insulator's conduction edge over the channel's valence edge is 0.13 eV above one group's measured value, and the barrier for holes is 0.88 eV above one group's measured value. This design may miss by another amount.", "quench_ps": 13.8, "partly_crystallised": false, "strongest_bragg_peak_of_the_cations": 0.2, "barriers_ev": {"electrons": 2.579, "holes": 2.092}, "r2scan_gap_at_one_k_point_ev": 1.229, "largest_force_left_ev_angstrom": 0.021, "structure_from_learned_potential": {"lattice_angstrom": [[9.228, 5.328, 0.0], [-9.228, 5.328, 0.0], [0.0, 0.0, 45.4]], "sites_fractional": [["Si", 0.996, 0.4987, 0.6021], ["Si", 0.1629, 0.8311, 0.6054], ["Si", 0.0002, 0.9998, 0.605], ["Si", 0.1632, 0.3389, 0.6054], ["Si", 0.3367, 0.669, 0.6041], ["Si", 0.3312, 0.1671, 0.607], ["Si", 0.501, 0.5032, 0.6039], ["Si", 0.6572, 0.831, 0.6044], ["Si", 0.4954, 0.999, 0.6052], ["Si", 0.6646, 0.3351, 0.5958], ["Si", 0.8313, 0.6703, 0.605], ["Si", 0.8382, 0.1756, 0.6033], ["C", 0.1655, 0.6657, 0.5907], ["C", 0.33, 0.001, 0.5912], ["C", 0.1667, 0.1714, 0.592], ["C", 0.3317, 0.4997, 0.5903], ["C", 0.4978, 0.8363, 0.5892], ["C", 0.4965, 0.3324, 0.59], ["C", 0.6659, 0.6698, 0.59], ["C", 0.8299, 0.0013, 0.5916], ["C", 0.6661, 0.1675, 0.5906], ["C", 0.8315, 0.5029, 0.5892], ["C", 0.9988, 0.8336, 0.5901], ["C", 0.0009, 0.3365, 0.5885], ["Si", 0.1671, 0.6669, 0.5486], ["Si", 0.3318, 0.9997, 0.5492], ["Si", 0.1669, 0.1675, 0.5493], ["Si", 0.3325, 0.4997, 0.5486], ["Si", 0.4993, 0.8335, 0.5482], ["Si", 0.4983, 0.3326, 0.5477], ["Si", 0.6668, 0.6681, 0.5485], ["Si", 0.8327, 0.9997, 0.549], ["Si", 0.6663, 0.1658, 0.5477], ["Si", 0.8336, 0.5014, 0.5472], ["Si", 1.0, 0.8338, 0.5487], ["Si", 0.0012, 0.3338, 0.5476], ["C", 0.1667, 0.5, 0.5344], ["C", 0.3333, 0.8333, 0.5344], ["C", 0.1667, 1.0, 0.5344], ["C", 0.3333, 0.3333, 0.5344], ["C", 0.5, 0.6667, 0.5344], ["C", 0.5, 0.1667, 0.5344], ["C", 0.6667, 0.5, 0.5344], ["C", 0.8333, 0.8333, 0.5344], ["C", 0.6667, 1.0, 0.5344], ["C", 0.8333, 0.3333, 0.5344], ["C", 0.0, 0.6667, 0.5344], ["C", 0.0, 0.1667, 0.5344], ["Si", 0.1667, 0.5, 0.4927], ["Si", 0.3333, 0.8333, 0.4927], ["Si", 0.1667, 1.0, 0.4927], ["Si", 0.3333, 0.3333, 0.4927], ["Si", 0.5, 0.6667, 0.4927], ["Si", 0.5, 0.1667, 0.4927], ["Si", 0.6667, 0.5, 0.4927], ["Si", 0.8333, 0.8333, 0.4927], ["Si", 0.6667, 1.0, 0.4927], ["Si", 0.8333, 0.3333, 0.4927], ["Si", 0.0, 0.6667, 0.4927], ["Si", 0.0, 0.1667, 0.4927], ["C", 0.1667, 0.6667, 0.4788], ["C", 0.3333, 0.0, 0.4788], ["C", 0.1667, 0.1667, 0.4788], ["C", 0.3333, 0.5, 0.4788], ["C", 0.5, 0.8333, 0.4788], ["C", 0.5, 0.3333, 0.4788], ["C", 0.6667, 0.6667, 0.4788], ["C", 0.8333, 0.0, 0.4788], ["C", 0.6667, 0.1667, 0.4788], ["C", 0.8333, 0.5, 0.4788], ["C", 0.0, 0.8333, 0.4788], ["C", 0.0, 0.3333, 0.4788], ["Si", 0.1667, 0.6667, 0.4372], ["Si", 0.3333, 0.0, 0.4372], ["Si", 0.1667, 0.1667, 0.4372], ["Si", 0.3333, 0.5, 0.4372], ["Si", 0.5, 0.8333, 0.4372], ["Si", 0.5, 0.3333, 0.4372], ["Si", 0.6667, 0.6667, 0.4372], ["Si", 0.8333, 0.0, 0.4372], ["Si", 0.6667, 0.1667, 0.4372], ["Si", 0.8333, 0.5, 0.4372], ["Si", 0.0, 0.8333, 0.4372], ["Si", 0.0, 0.3333, 0.4372], ["C", 1.0, 0.5, 0.4235], ["C", 0.1667, 0.8333, 0.4235], ["C", 0.0, 0.0, 0.4235], ["C", 0.1667, 0.3333, 0.4235], ["C", 0.3333, 0.6667, 0.4235], ["C", 0.3333, 0.1667, 0.4235], ["C", 0.5, 0.5, 0.4235], ["C", 0.6667, 0.8333, 0.4235], ["C", 0.5, 1.0, 0.4235], ["C", 0.6667, 0.3333, 0.4235], ["C", 0.8333, 0.6667, 0.4235], ["C", 0.8333, 0.1667, 0.4235], ["Si", 1.0, 0.5, 0.3818], ["Si", 0.1667, 0.8333, 0.3818], ["Si", 0.0, 0.0, 0.3818], ["Si", 0.1667, 0.3333, 0.3818], ["Si", 0.3333, 0.6667, 0.3818], ["Si", 0.3333, 0.1667, 0.3818], ["Si", 0.5, 0.5, 0.3818], ["Si", 0.6667, 0.8333, 0.3818], ["Si", 0.5, 1.0, 0.3818], ["Si", 0.6667, 0.3333, 0.3818], ["Si", 0.8333, 0.6667, 0.3818], ["Si", 0.8333, 0.1667, 0.3818], ["C", 0.1667, 0.6667, 0.3679], ["C", 0.3333, 0.0, 0.3679], ["C", 0.1667, 0.1667, 0.3679], ["C", 0.3333, 0.5, 0.3679], ["C", 0.5, 0.8333, 0.3679], ["C", 0.5, 0.3333, 0.3679], ["C", 0.6667, 0.6667, 0.3679], ["C", 0.8333, 0.0, 0.3679], ["C", 0.6667, 0.1667, 0.3679], ["C", 0.8333, 0.5, 0.3679], ["C", 0.0, 0.8333, 0.3679], ["C", 0.0, 0.3333, 0.3679], ["H", 0.1667, 0.6667, 0.3443], ["H", 0.3333, 0.0, 0.3443], ["H", 0.1667, 0.1667, 0.3443], ["H", 0.3333, 0.5, 0.3443], ["H", 0.5, 0.8333, 0.3443], ["H", 0.5, 0.3333, 0.3443], ["H", 0.6667, 0.6667, 0.3443], ["H", 0.8333, 0.0, 0.3443], ["H", 0.6667, 0.1667, 0.3443], ["H", 0.8333, 0.5, 0.3443], ["H", 0.0, 0.8333, 0.3443], ["H", 0.0, 0.3333, 0.3443], ["Si", 0.9961, 0.4925, 0.0002], ["Si", 0.1678, 0.8352, 0.9985], ["Si", 0.0049, 0.0152, 0.9971], ["Si", 0.1678, 0.3401, 0.0038], ["Si", 0.3349, 0.6684, 0.0008], ["Si", 0.3337, 0.1671, 0.9961], ["Si", 0.5012, 0.5046, 0.0016], ["Si", 0.6654, 0.8321, 0.0007], ["Si", 0.4998, 0.0024, 0.9987], ["Si", 0.6678, 0.3365, 0.0079], ["Si", 0.8358, 0.6723, 0.9983], ["Si", 0.8356, 0.1725, 0.0021], ["C", 0.1639, 0.6645, 0.0127], ["C", 0.3346, 0.0036, 0.0123], ["C", 0.1724, 0.1715, 0.0132], ["C", 0.3363, 0.5044, 0.0158], ["C", 0.5006, 0.8379, 0.014], ["C", 0.4982, 0.3335, 0.0122], ["C", 0.6695, 0.668, 0.0146], ["C", 0.8336, 0.0021, 0.0127], ["C", 0.6649, 0.1679, 0.0144], ["C", 0.8349, 0.5037, 0.014], ["C", 0.002, 0.8419, 0.0117], ["C", 0.999, 0.3347, 0.0168], ["Si", 0.1662, 0.6661, 0.0549], ["Si", 0.3329, 0.0005, 0.0546], ["Si", 0.1677, 0.166, 0.0551], ["Si", 0.334, 0.5015, 0.0564], ["Si", 0.4998, 0.8342, 0.0554], ["Si", 0.4983, 0.3327, 0.0558], ["Si", 0.6676, 0.6675, 0.0557], ["Si", 0.8341, 0.9998, 0.055], ["Si", 0.666, 0.166, 0.0564], ["Si", 0.8343, 0.5014, 0.0562], ["Si", 0.0003, 0.8359, 0.0542], ["Si", 0.0, 0.334, 0.0569], ["C", 0.1667, 0.5, 0.0692], ["C", 0.3333, 0.8333, 0.0692], ["C", 0.1667, 1.0, 0.0692], ["C", 0.3333, 0.3333, 0.0692], ["C", 0.5, 0.6667, 0.0692], ["C", 0.5, 0.1667, 0.0692], ["C", 0.6667, 0.5, 0.0692], ["C", 0.8333, 0.8333, 0.0692], ["C", 0.6667, 1.0, 0.0692], ["C", 0.8333, 0.3333, 0.0692], ["C", 0.0, 0.6667, 0.0692], ["C", 0.0, 0.1667, 0.0692], ["Si", 0.1667, 0.5, 0.1109], ["Si", 0.3333, 0.8333, 0.1109], ["Si", 0.1667, 1.0, 0.1109], ["Si", 0.3333, 0.3333, 0.1109], ["Si", 0.5, 0.6667, 0.1109], ["Si", 0.5, 0.1667, 0.1109], ["Si", 0.6667, 0.5, 0.1109], ["Si", 0.8333, 0.8333, 0.1109], ["Si", 0.6667, 1.0, 0.1109], ["Si", 0.8333, 0.3333, 0.1109], ["Si", 0.0, 0.6667, 0.1109], ["Si", 0.0, 0.1667, 0.1109], ["C", 0.1667, 0.6667, 0.1248], ["C", 0.3333, 0.0, 0.1248], ["C", 0.1667, 0.1667, 0.1248], ["C", 0.3333, 0.5, 0.1248], ["C", 0.5, 0.8333, 0.1248], ["C", 0.5, 0.3333, 0.1248], ["C", 0.6667, 0.6667, 0.1248], ["C", 0.8333, 0.0, 0.1248], ["C", 0.6667, 0.1667, 0.1248], ["C", 0.8333, 0.5, 0.1248], ["C", 0.0, 0.8333, 0.1248], ["C", 0.0, 0.3333, 0.1248], ["Si", 0.1667, 0.6667, 0.1664], ["Si", 0.3333, 0.0, 0.1664], ["Si", 0.1667, 0.1667, 0.1664], ["Si", 0.3333, 0.5, 0.1664], ["Si", 0.5, 0.8333, 0.1664], ["Si", 0.5, 0.3333, 0.1664], ["Si", 0.6667, 0.6667, 0.1664], ["Si", 0.8333, 0.0, 0.1664], ["Si", 0.6667, 0.1667, 0.1664], ["Si", 0.8333, 0.5, 0.1664], ["Si", 0.0, 0.8333, 0.1664], ["Si", 0.0, 0.3333, 0.1664], ["C", 1.0, 0.5, 0.1801], ["C", 0.1667, 0.8333, 0.1801], ["C", 0.0, 0.0, 0.1801], ["C", 0.1667, 0.3333, 0.1801], ["C", 0.3333, 0.6667, 0.1801], ["C", 0.3333, 0.1667, 0.1801], ["C", 0.5, 0.5, 0.1801], ["C", 0.6667, 0.8333, 0.1801], ["C", 0.5, 1.0, 0.1801], ["C", 0.6667, 0.3333, 0.1801], ["C", 0.8333, 0.6667, 0.1801], ["C", 0.8333, 0.1667, 0.1801], ["Si", 1.0, 0.5, 0.2218], ["Si", 0.1667, 0.8333, 0.2218], ["Si", 0.0, 0.0, 0.2218], ["Si", 0.1667, 0.3333, 0.2218], ["Si", 0.3333, 0.6667, 0.2218], ["Si", 0.3333, 0.1667, 0.2218], ["Si", 0.5, 0.5, 0.2218], ["Si", 0.6667, 0.8333, 0.2218], ["Si", 0.5, 1.0, 0.2218], ["Si", 0.6667, 0.3333, 0.2218], ["Si", 0.8333, 0.6667, 0.2218], ["Si", 0.8333, 0.1667, 0.2218], ["C", 0.1667, 0.6667, 0.2357], ["C", 0.3333, 0.0, 0.2357], ["C", 0.1667, 0.1667, 0.2357], ["C", 0.3333, 0.5, 0.2357], ["C", 0.5, 0.8333, 0.2357], ["C", 0.5, 0.3333, 0.2357], ["C", 0.6667, 0.6667, 0.2357], ["C", 0.8333, 0.0, 0.2357], ["C", 0.6667, 0.1667, 0.2357], ["C", 0.8333, 0.5, 0.2357], ["C", 0.0, 0.8333, 0.2357], ["C", 0.0, 0.3333, 0.2357], ["H", 0.1667, 0.6667, 0.2593], ["H", 0.3333, 0.0, 0.2593], ["H", 0.1667, 0.1667, 0.2593], ["H", 0.3333, 0.5, 0.2593], ["H", 0.5, 0.8333, 0.2593], ["H", 0.5, 0.3333, 0.2593], ["H", 0.6667, 0.6667, 0.2593], ["H", 0.8333, 0.0, 0.2593], ["H", 0.6667, 0.1667, 0.2593], ["H", 0.8333, 0.5, 0.2593], ["H", 0.0, 0.8333, 0.2593], ["H", 0.0, 0.3333, 0.2593], ["O", 0.4906, 0.646, 0.9173], ["O", 0.0005, 0.0096, 0.7998], ["O", 0.7876, 0.8259, 0.7649], ["Si", 0.0578, 0.9611, 0.7127], ["Y", 0.3777, 0.7678, 0.7805], ["Y", 0.8361, 0.0115, 0.6644], ["O", 0.3568, 0.7936, 0.6845], ["O", 0.1812, 0.1344, 0.7061], ["Si", 0.3986, 0.4544, 0.7701], ["Si", 0.0646, 0.6706, 0.7824], ["Y", 0.9767, 0.6603, 0.6724], ["O", 0.5735, 0.2577, 0.8629], ["O", 0.9673, 0.4668, 0.9643], ["O", 0.7046, 0.2183, 0.9282], ["O", 0.4712, 0.6341, 0.6888], ["O", 0.0663, 0.9575, 0.748], ["O", 0.0316, 0.6774, 0.8861], ["O", 0.9712, 0.4761, 0.638], ["O", 0.0136, 0.2286, 0.8319], ["Si", 0.5748, 0.9799, 0.7166], ["Si", 0.6208, 0.8991, 0.8431], ["O", 0.5127, 0.4767, 0.8601], ["O", 0.6377, 0.8274, 0.641], ["Si", 0.9505, 0.8855, 0.7747], ["Si", 0.5006, 0.7785, 0.8975], ["Si", 0.479, 0.7632, 0.6666], ["O", 0.4984, 0.0006, 0.6404], ["O", 0.5941, 0.9228, 0.9183], ["O", 0.2888, 0.2911, 0.758], ["O", 0.839, 0.193, 0.9675], ["O", 0.6074, 0.7985, 0.8704], ["O", 0.2277, 0.2817, 0.9249], ["Si", 0.8131, 0.3683, 0.7663], ["Y", 0.0138, 0.6771, 0.9356], ["Si", 0.632, 0.4598, 0.7281], ["O", 0.8623, 0.2056, 0.6391], ["O", 0.9858, 0.7641, 0.7875], ["O", 0.4914, 0.0628, 0.7095], ["Si", 0.0098, 0.3704, 0.6605], ["Si", 0.9716, 0.063, 0.8305], ["O", 0.9331, 0.5045, 0.7857], ["O", 0.0219, 0.0669, 0.9616], ["O", 0.5083, 0.8204, 0.818], ["O", 0.1571, 0.8181, 0.6411], ["O", 0.2822, 0.5007, 0.8462], ["Y", 0.3382, 0.9905, 0.6727], ["O", 0.4215, 0.4376, 0.805], ["O", 0.3441, 0.1727, 0.9594], ["O", 0.5054, 0.8436, 0.7399], ["Si", 0.5715, 0.0534, 0.9293], ["O", 0.1737, 0.8299, 0.9634], ["O", 0.9311, 0.4441, 0.8551], ["O", 0.8344, 0.6583, 0.64], ["O", 0.3571, 0.6643, 0.9652], ["O", 0.0456, 0.0078, 0.8558], ["O", 0.9371, 0.2389, 0.6882], ["Si", 0.8994, 0.223, 0.7238], ["O", 0.8437, 0.6645, 0.9633], ["O", 0.743, 0.5099, 0.8854], ["O", 0.5484, 0.5277, 0.7498], ["O", 0.2387, 0.3961, 0.7097], ["Y", 0.8193, 0.237, 0.8318], ["O", 0.6218, 0.9067, 0.6888], ["O", 0.3191, 0.017, 0.8542], ["Si", 0.0838, 0.2264, 0.9441], ["O", 0.4867, 0.3304, 0.9108], ["O", 0.3394, 0.1756, 0.6429], ["O", 0.2846, 0.2455, 0.8497], ["Y", 0.188, 0.6306, 0.8539], ["Y", 0.6792, 0.7577, 0.724], ["O", 0.516, 0.3576, 0.7044], ["O", 0.9779, 0.2539, 0.9232], ["O", 0.1679, 0.6994, 0.7537], ["O", 0.5941, 0.0373, 0.8545], ["Si", 0.2162, 0.0874, 0.8646], ["O", 0.4623, 0.0558, 0.9045], ["O", 0.509, 0.0166, 0.9631], ["O", 0.1807, 0.7073, 0.8096], ["O", 0.2351, 0.0826, 0.9005], ["O", 0.3487, 0.756, 0.8869], ["O", 0.642, 0.7997, 0.9654], ["O", 0.3337, 0.5611, 0.7645], ["Si", 0.3671, 0.417, 0.8394], ["O", 0.1516, 0.3523, 0.9691], ["O", 0.1447, 0.3556, 0.6428], ["O", 0.4951, 0.5136, 0.9658], ["O", 0.3617, 0.6728, 0.6391], ["Si", 0.4975, 0.6567, 0.952], ["O", 0.1137, 0.8634, 0.6971], ["Y", 0.2587, 0.6117, 0.7156], ["Si", 0.4794, 0.0824, 0.869], ["Si", 0.8762, 0.3118, 0.9387], ["O", 0.7654, 0.6046, 0.7133], ["O", 0.9968, 0.9977, 0.6402], ["Si", 0.1834, 0.2542, 0.7298], ["O", 0.0692, 0.5075, 0.685], ["O", 0.9131, 0.449, 0.9146], ["O", 0.7914, 0.9914, 0.8348], ["O", 0.5065, 0.4967, 0.6385], ["O", 0.6829, 0.3857, 0.753], ["O", 0.7534, 0.2344, 0.7886], ["O", 0.7416, 0.0848, 0.7289], ["Si", 0.3305, 0.2124, 0.9241], ["Si", 0.5737, 0.3952, 0.8799], ["O", 0.9047, 0.3642, 0.7376], ["Y", 0.3779, 0.3793, 0.6739], ["Si", 0.8962, 0.514, 0.8828], ["O", 0.8957, 0.9213, 0.7024], ["O", 0.0187, 0.1978, 0.7407]]}, "structure_after_r2scan": {"lattice_angstrom": [[9.228, 5.328, 0.0], [-9.228, 5.328, 0.0], [0.0, 0.0, 45.4]], "sites_fractional": [["Si", 0.9961, 0.494, 0.6019], ["Si", 0.1633, 0.8276, 0.6051], ["Si", 0.0006, 0.9967, 0.6046], ["Si", 0.1641, 0.3345, 0.6046], ["Si", 0.3364, 0.6648, 0.6034], ["Si", 0.3316, 0.1625, 0.6064], ["Si", 0.5007, 0.4988, 0.6034], ["Si", 0.657, 0.8265, 0.6039], ["Si", 0.4955, 0.9953, 0.605], ["Si", 0.6649, 0.3324, 0.596], ["Si", 0.8319, 0.6664, 0.6047], ["Si", 0.8379, 0.1711, 0.6033], ["C", 0.1653, 0.6621, 0.5905], ["C", 0.3303, 0.9973, 0.5909], ["C", 0.167, 0.1677, 0.5915], ["C", 0.3318, 0.4964, 0.5898], ["C", 0.4977, 0.8329, 0.5889], ["C", 0.4967, 0.3289, 0.5896], ["C", 0.6662, 0.666, 0.5898], ["C", 0.8297, 0.9977, 0.5914], ["C", 0.6663, 0.1647, 0.5907], ["C", 0.832, 0.4996, 0.589], ["C", 0.9992, 0.8309, 0.5899], ["C", 0.0006, 0.3322, 0.5883], ["Si", 0.167, 0.6661, 0.5487], ["Si", 0.3319, 0.999, 0.5491], ["Si", 0.167, 0.1668, 0.5493], ["Si", 0.3326, 0.4992, 0.5485], ["Si", 0.4992, 0.833, 0.5482], ["Si", 0.4985, 0.3321, 0.5477], ["Si", 0.6669, 0.6673, 0.5485], ["Si", 0.8326, 0.9992, 0.549], ["Si", 0.6663, 0.1655, 0.5478], ["Si", 0.8335, 0.5008, 0.5473], ["Si", 1.0, 0.8332, 0.5488], ["Si", 0.0011, 0.3331, 0.5476], ["C", 0.1667, 0.5, 0.5344], ["C", 0.3333, 0.8333, 0.5344], ["C", 0.1667, 1.0, 0.5344], ["C", 0.3333, 0.3333, 0.5344], ["C", 0.5, 0.6667, 0.5344], ["C", 0.5, 0.1667, 0.5344], ["C", 0.6667, 0.5, 0.5344], ["C", 0.8333, 0.8333, 0.5344], ["C", 0.6667, 1.0, 0.5344], ["C", 0.8333, 0.3333, 0.5344], ["C", 0.0, 0.6667, 0.5344], ["C", 0.0, 0.1667, 0.5344], ["Si", 0.1667, 0.5, 0.4927], ["Si", 0.3333, 0.8333, 0.4927], ["Si", 0.1667, 1.0, 0.4927], ["Si", 0.3333, 0.3333, 0.4927], ["Si", 0.5, 0.6667, 0.4927], ["Si", 0.5, 0.1667, 0.4927], ["Si", 0.6667, 0.5, 0.4927], ["Si", 0.8333, 0.8333, 0.4927], ["Si", 0.6667, 1.0, 0.4927], ["Si", 0.8333, 0.3333, 0.4927], ["Si", 0.0, 0.6667, 0.4927], ["Si", 0.0, 0.1667, 0.4927], ["C", 0.1667, 0.6667, 0.4788], ["C", 0.3333, 0.0, 0.4788], ["C", 0.1667, 0.1667, 0.4788], ["C", 0.3333, 0.5, 0.4788], ["C", 0.5, 0.8333, 0.4788], ["C", 0.5, 0.3333, 0.4788], ["C", 0.6667, 0.6667, 0.4788], ["C", 0.8333, 0.0, 0.4788], ["C", 0.6667, 0.1667, 0.4788], ["C", 0.8333, 0.5, 0.4788], ["C", 0.0, 0.8333, 0.4788], ["C", 0.0, 0.3333, 0.4788], ["Si", 0.1667, 0.6667, 0.4372], ["Si", 0.3333, 0.0, 0.4372], ["Si", 0.1667, 0.1667, 0.4372], ["Si", 0.3333, 0.5, 0.4372], ["Si", 0.5, 0.8333, 0.4372], ["Si", 0.5, 0.3333, 0.4372], ["Si", 0.6667, 0.6667, 0.4372], ["Si", 0.8333, 0.0, 0.4372], ["Si", 0.6667, 0.1667, 0.4372], ["Si", 0.8333, 0.5, 0.4372], ["Si", 0.0, 0.8333, 0.4372], ["Si", 0.0, 0.3333, 0.4372], ["C", 1.0, 0.5, 0.4235], ["C", 0.1667, 0.8333, 0.4235], ["C", 0.0, 0.0, 0.4235], ["C", 0.1667, 0.3333, 0.4235], ["C", 0.3333, 0.6667, 0.4235], ["C", 0.3333, 0.1667, 0.4235], ["C", 0.5, 0.5, 0.4235], ["C", 0.6667, 0.8333, 0.4235], ["C", 0.5, 1.0, 0.4235], ["C", 0.6667, 0.3333, 0.4235], ["C", 0.8333, 0.6667, 0.4235], ["C", 0.8333, 0.1667, 0.4235], ["Si", 1.0, 0.5, 0.3818], ["Si", 0.1667, 0.8333, 0.3818], ["Si", 0.0, 0.0, 0.3818], ["Si", 0.1667, 0.3333, 0.3818], ["Si", 0.3333, 0.6667, 0.3818], ["Si", 0.3333, 0.1667, 0.3818], ["Si", 0.5, 0.5, 0.3818], ["Si", 0.6667, 0.8333, 0.3818], ["Si", 0.5, 1.0, 0.3818], ["Si", 0.6667, 0.3333, 0.3818], ["Si", 0.8333, 0.6667, 0.3818], ["Si", 0.8333, 0.1667, 0.3818], ["C", 0.1667, 0.6667, 0.3679], ["C", 0.3333, 0.0, 0.3679], ["C", 0.1667, 0.1667, 0.3679], ["C", 0.3333, 0.5, 0.3679], ["C", 0.5, 0.8333, 0.3679], ["C", 0.5, 0.3333, 0.3679], ["C", 0.6667, 0.6667, 0.3679], ["C", 0.8333, 0.0, 0.3679], ["C", 0.6667, 0.1667, 0.3679], ["C", 0.8333, 0.5, 0.3679], ["C", 0.0, 0.8333, 0.3679], ["C", 0.0, 0.3333, 0.3679], ["H", 0.1667, 0.6667, 0.3443], ["H", 0.3333, 0.0, 0.3443], ["H", 0.1667, 0.1667, 0.3443], ["H", 0.3333, 0.5, 0.3443], ["H", 0.5, 0.8333, 0.3443], ["H", 0.5, 0.3333, 0.3443], ["H", 0.6667, 0.6667, 0.3443], ["H", 0.8333, 0.0, 0.3443], ["H", 0.6667, 0.1667, 0.3443], ["H", 0.8333, 0.5, 0.3443], ["H", 0.0, 0.8333, 0.3443], ["H", 0.0, 0.3333, 0.3443], ["Si", 0.9961, 0.4915, 0.0001], ["Si", 0.1672, 0.8333, 0.9978], ["Si", 0.0051, 0.0128, 0.9971], ["Si", 0.1678, 0.3382, 0.0032], ["Si", 0.3355, 0.6672, 0.0001], ["Si", 0.3347, 0.1665, 0.996], ["Si", 0.5013, 0.5036, 0.0011], ["Si", 0.6658, 0.8312, 0.0006], ["Si", 0.5004, 0.0011, 0.9982], ["Si", 0.6685, 0.3357, 0.0073], ["Si", 0.8349, 0.6705, 0.9982], ["Si", 0.8361, 0.1709, 0.0019], ["C", 0.1648, 0.6638, 0.0123], ["C", 0.3345, 0.0019, 0.0118], ["C", 0.1726, 0.1704, 0.0131], ["C", 0.3357, 0.5028, 0.0154], ["C", 0.5007, 0.8368, 0.0138], ["C", 0.4989, 0.333, 0.0122], ["C", 0.6693, 0.667, 0.0146], ["C", 0.8338, 0.0007, 0.0127], ["C", 0.6653, 0.1668, 0.0142], ["C", 0.8351, 0.5028, 0.0141], ["C", 0.0021, 0.8403, 0.0116], ["C", 0.9999, 0.3337, 0.0165], ["Si", 0.1665, 0.6657, 0.0546], ["Si", 0.3328, 0.0, 0.0542], ["Si", 0.1678, 0.1659, 0.0549], ["Si", 0.3339, 0.5012, 0.0561], ["Si", 0.4996, 0.834, 0.0552], ["Si", 0.4986, 0.3327, 0.0558], ["Si", 0.6676, 0.6672, 0.0555], ["Si", 0.834, 0.9995, 0.0549], ["Si", 0.666, 0.1659, 0.0563], ["Si", 0.8341, 0.5011, 0.0561], ["Si", 0.0002, 0.8356, 0.054], ["Si", 0.0002, 0.3338, 0.0566], ["C", 0.1667, 0.5, 0.0692], ["C", 0.3333, 0.8333, 0.0692], ["C", 0.1667, 1.0, 0.0692], ["C", 0.3333, 0.3333, 0.0692], ["C", 0.5, 0.6667, 0.0692], ["C", 0.5, 0.1667, 0.0692], ["C", 0.6667, 0.5, 0.0692], ["C", 0.8333, 0.8333, 0.0692], ["C", 0.6667, 1.0, 0.0692], ["C", 0.8333, 0.3333, 0.0692], ["C", 0.0, 0.6667, 0.0692], ["C", 0.0, 0.1667, 0.0692], ["Si", 0.1667, 0.5, 0.1109], ["Si", 0.3333, 0.8333, 0.1109], ["Si", 0.1667, 1.0, 0.1109], ["Si", 0.3333, 0.3333, 0.1109], ["Si", 0.5, 0.6667, 0.1109], ["Si", 0.5, 0.1667, 0.1109], ["Si", 0.6667, 0.5, 0.1109], ["Si", 0.8333, 0.8333, 0.1109], ["Si", 0.6667, 1.0, 0.1109], ["Si", 0.8333, 0.3333, 0.1109], ["Si", 0.0, 0.6667, 0.1109], ["Si", 0.0, 0.1667, 0.1109], ["C", 0.1667, 0.6667, 0.1248], ["C", 0.3333, 0.0, 0.1248], ["C", 0.1667, 0.1667, 0.1248], ["C", 0.3333, 0.5, 0.1248], ["C", 0.5, 0.8333, 0.1248], ["C", 0.5, 0.3333, 0.1248], ["C", 0.6667, 0.6667, 0.1248], ["C", 0.8333, 0.0, 0.1248], ["C", 0.6667, 0.1667, 0.1248], ["C", 0.8333, 0.5, 0.1248], ["C", 0.0, 0.8333, 0.1248], ["C", 0.0, 0.3333, 0.1248], ["Si", 0.1667, 0.6667, 0.1664], ["Si", 0.3333, 0.0, 0.1664], ["Si", 0.1667, 0.1667, 0.1664], ["Si", 0.3333, 0.5, 0.1664], ["Si", 0.5, 0.8333, 0.1664], ["Si", 0.5, 0.3333, 0.1664], ["Si", 0.6667, 0.6667, 0.1664], ["Si", 0.8333, 0.0, 0.1664], ["Si", 0.6667, 0.1667, 0.1664], ["Si", 0.8333, 0.5, 0.1664], ["Si", 0.0, 0.8333, 0.1664], ["Si", 0.0, 0.3333, 0.1664], ["C", 1.0, 0.5, 0.1801], ["C", 0.1667, 0.8333, 0.1801], ["C", 0.0, 0.0, 0.1801], ["C", 0.1667, 0.3333, 0.1801], ["C", 0.3333, 0.6667, 0.1801], ["C", 0.3333, 0.1667, 0.1801], ["C", 0.5, 0.5, 0.1801], ["C", 0.6667, 0.8333, 0.1801], ["C", 0.5, 1.0, 0.1801], ["C", 0.6667, 0.3333, 0.1801], ["C", 0.8333, 0.6667, 0.1801], ["C", 0.8333, 0.1667, 0.1801], ["Si", 1.0, 0.5, 0.2218], ["Si", 0.1667, 0.8333, 0.2218], ["Si", 0.0, 0.0, 0.2218], ["Si", 0.1667, 0.3333, 0.2218], ["Si", 0.3333, 0.6667, 0.2218], ["Si", 0.3333, 0.1667, 0.2218], ["Si", 0.5, 0.5, 0.2218], ["Si", 0.6667, 0.8333, 0.2218], ["Si", 0.5, 1.0, 0.2218], ["Si", 0.6667, 0.3333, 0.2218], ["Si", 0.8333, 0.6667, 0.2218], ["Si", 0.8333, 0.1667, 0.2218], ["C", 0.1667, 0.6667, 0.2357], ["C", 0.3333, 0.0, 0.2357], ["C", 0.1667, 0.1667, 0.2357], ["C", 0.3333, 0.5, 0.2357], ["C", 0.5, 0.8333, 0.2357], ["C", 0.5, 0.3333, 0.2357], ["C", 0.6667, 0.6667, 0.2357], ["C", 0.8333, 0.0, 0.2357], ["C", 0.6667, 0.1667, 0.2357], ["C", 0.8333, 0.5, 0.2357], ["C", 0.0, 0.8333, 0.2357], ["C", 0.0, 0.3333, 0.2357], ["H", 0.1667, 0.6667, 0.2593], ["H", 0.3333, 0.0, 0.2593], ["H", 0.1667, 0.1667, 0.2593], ["H", 0.3333, 0.5, 0.2593], ["H", 0.5, 0.8333, 0.2593], ["H", 0.5, 0.3333, 0.2593], ["H", 0.6667, 0.6667, 0.2593], ["H", 0.8333, 0.0, 0.2593], ["H", 0.6667, 0.1667, 0.2593], ["H", 0.8333, 0.5, 0.2593], ["H", 0.0, 0.8333, 0.2593], ["H", 0.0, 0.3333, 0.2593], ["O", 0.5039, 0.653, 0.9168], ["O", 0.9859, 0.946, 0.8021], ["O", 0.779, 0.7874, 0.7638], ["Si", 0.0564, 0.9351, 0.7137], ["Y", 0.3847, 0.7452, 0.7813], ["Y", 0.8355, 0.9952, 0.665], ["O", 0.3538, 0.7759, 0.6844], ["O", 0.1817, 0.1077, 0.7077], ["Si", 0.4031, 0.4324, 0.77], ["Si", 0.0632, 0.6301, 0.7825], ["Y", 0.9795, 0.6462, 0.6712], ["O", 0.577, 0.2564, 0.8626], ["O", 0.9659, 0.4641, 0.9642], ["O", 0.7089, 0.2237, 0.9289], ["O", 0.4665, 0.6137, 0.6876], ["O", 0.0585, 0.9213, 0.7489], ["O", 0.0408, 0.6709, 0.8853], ["O", 0.971, 0.4658, 0.6377], ["O", 0.0452, 0.2122, 0.821], ["Si", 0.5759, 0.9581, 0.7168], ["Si", 0.6388, 0.9077, 0.8424], ["O", 0.5277, 0.4804, 0.8595], ["O", 0.6369, 0.8179, 0.6403], ["Si", 0.9384, 0.8369, 0.7745], ["Si", 0.5235, 0.7892, 0.8969], ["Si", 0.4761, 0.7468, 0.6663], ["O", 0.4987, 0.9948, 0.6401], ["O", 0.6136, 0.9324, 0.9181], ["O", 0.2914, 0.2679, 0.7586], ["O", 0.8414, 0.1893, 0.9673], ["O", 0.6319, 0.8102, 0.8701], ["O", 0.2262, 0.273, 0.9235], ["Si", 0.8107, 0.3357, 0.7646], ["Y", 0.0075, 0.6733, 0.9348], ["Si", 0.6312, 0.4343, 0.7265], ["O", 0.8631, 0.1967, 0.6395], ["O", 0.965, 0.7049, 0.7841], ["O", 0.4976, 0.0454, 0.7095], ["Si", 0.0089, 0.3538, 0.6597], ["Si", 0.9836, 0.0447, 0.8279], ["O", 0.9398, 0.4561, 0.787], ["O", 0.0231, 0.0612, 0.9614], ["O", 0.53, 0.8212, 0.8169], ["O", 0.1593, 0.8133, 0.6406], ["O", 0.2927, 0.4967, 0.8446], ["Y", 0.3405, 0.9784, 0.6732], ["O", 0.4312, 0.4224, 0.8048], ["O", 0.3484, 0.1743, 0.9594], ["O", 0.5041, 0.8212, 0.7397], ["Si", 0.58, 0.056, 0.9293], ["O", 0.1686, 0.824, 0.9627], ["O", 0.946, 0.4347, 0.8551], ["O", 0.8375, 0.6532, 0.6396], ["O", 0.3598, 0.6638, 0.9644], ["O", 0.0599, 0.0071, 0.8557], ["O", 0.9471, 0.2203, 0.6878], ["Si", 0.9046, 0.1993, 0.723], ["O", 0.8404, 0.6601, 0.9631], ["O", 0.7546, 0.5038, 0.8851], ["O", 0.5471, 0.4999, 0.7482], ["O", 0.241, 0.3728, 0.71], ["Y", 0.8691, 0.2501, 0.8243], ["O", 0.6176, 0.8835, 0.6885], ["O", 0.3298, 0.0142, 0.8537], ["Si", 0.085, 0.2196, 0.9436], ["O", 0.4918, 0.3324, 0.9106], ["O", 0.3404, 0.1673, 0.6424], ["O", 0.2994, 0.2454, 0.8513], ["Y", 0.2033, 0.6293, 0.8553], ["Y", 0.6763, 0.7316, 0.7226], ["O", 0.5152, 0.3295, 0.703], ["O", 0.9781, 0.2469, 0.9231], ["O", 0.1664, 0.6627, 0.7539], ["O", 0.6056, 0.0395, 0.853], ["Si", 0.2293, 0.085, 0.8649], ["O", 0.4734, 0.055, 0.9036], ["O", 0.5113, 0.014, 0.9625], ["O", 0.181, 0.6809, 0.8096], ["O", 0.246, 0.0781, 0.9008], ["O", 0.3732, 0.7661, 0.8849], ["O", 0.6445, 0.8003, 0.9652], ["O", 0.3404, 0.5404, 0.7641], ["Si", 0.3798, 0.4131, 0.8393], ["O", 0.1545, 0.3471, 0.9682], ["O", 0.1464, 0.3467, 0.6418], ["O", 0.4966, 0.5136, 0.9653], ["O", 0.3614, 0.6647, 0.6383], ["Si", 0.5016, 0.6578, 0.9516], ["O", 0.1158, 0.842, 0.6974], ["Y", 0.2585, 0.59, 0.7154], ["Si", 0.4922, 0.0822, 0.8682], ["Si", 0.8812, 0.3103, 0.939], ["O", 0.7604, 0.5795, 0.711], ["O", 0.9984, 0.9944, 0.6398], ["Si", 0.1868, 0.2319, 0.7304], ["O", 0.0685, 0.488, 0.6845], ["O", 0.9257, 0.446, 0.9141], ["O", 0.8115, 0.004, 0.8346], ["O", 0.5046, 0.4881, 0.638], ["O", 0.6908, 0.3691, 0.7518], ["O", 0.7458, 0.196, 0.7851], ["O", 0.7476, 0.0584, 0.727], ["Si", 0.3363, 0.2119, 0.924], ["Si", 0.5828, 0.3941, 0.8797], ["O", 0.9046, 0.3395, 0.7358], ["Y", 0.38, 0.3636, 0.673], ["Si", 0.907, 0.5057, 0.8821], ["O", 0.8966, 0.8973, 0.7019], ["O", 0.0211, 0.1742, 0.741]]}, "definitions": "The barrier for holes is the channel's valence edge less the insulator's, and that for electrons is the insulator's conduction edge less the channel's. By our own rule, the glass's valence edge passes over one filled level for every 20 anions, which in oxides usually puts it 0.2 to 0.7 eV under the highest, and with nitrogen can put it further. Its conduction edge passes over up to as many empty levels that are spread over fewer than ten atoms.", "run_times": ["r²SCAN and HSE06 on the channel's crystal (8 atoms): 8 s on 16 vCPUs (Intel Xeon).", "melt, quench and vibrations of the glass with PET-MAD, 6 runs (114 atoms): 1,018 to 1,078 s each on 4 vCPUs (Intel Xeon).", "r²SCAN relaxation of the glass in the DFT code, 6 runs (114 atoms): 362 to 572 s each on 16 vCPUs (AMD EPYC, Intel Xeon).", "levels of the glass in the DFT code, once with HSE06 and twice with dielectric-dependent PBE0, 6 runs (114 atoms): 192 to 746 s each on 16 vCPUs (AMD EPYC, Intel Xeon).", "melt and quench of the insulator on the channel with PET-MAD, 10 runs (277 atoms): 970 to 1,846 s each on 16 vCPUs (AMD EPYC, Intel Xeon).", "r²SCAN relaxation of the stack in the DFT code, 10 runs (373 atoms): 137 to 242 s each on 16 vCPUs (AMD EPYC, Intel Xeon)."]}